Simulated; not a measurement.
{"formula": "Sr3HoRhO6", "space_group": "R-3c", "property": "electric field gradients and quadrupole couplings", "method": {"name": "r²SCAN", "program": "our DFT code", "known_error": "In our tests on 74 crystals, 83 quadrupole couplings of various elements lay typically 10% from the measured ones, and within 25% four times in five, though small ones can be far off."}, "notes": ["The gradients are for atoms at rest. Vzz is the tensor's principal value of largest size. A coupling is the size of eQVzz/h, for the isotope's tabulated quadrupole moment Q (Stone, IAEA, INDC(NDS)-0833, 2021).", "Any hyperfine field from the 4f moments of Ho is left out.", "The remaining notes are on the crystal's structure and ground state.", "Ho is calculated as trivalent, with its 4f electrons held in the core, so their moment and levels are left out. Its PAW file is pslibrary's, regenerated with an added f projector that was set by agreement with VASP.", "The gap in r²SCAN is usually too narrow, but the 4f levels that are left out, above all Pr's and Tb's, can really lie inside a wide gap, and make the real one narrower still."], "values": {"sites": {"Sr": {"Vzz_1e21_V_per_m2": 4.43, "asymmetry": 0.37, "isotope": "87Sr", "quadrupole_coupling_size_MHz": 32.7, "highest_NQR_line_MHz": 5.38}, "Ho": {"Vzz_1e21_V_per_m2": null}, "Rh": {"Vzz_1e21_V_per_m2": 3.11, "asymmetry": 0.0}, "O": {"Vzz_1e21_V_per_m2": 8.0, "asymmetry": 0.16, "Vzz_axis": "towards a neighbouring Rh", "isotope": "17O", "quadrupole_coupling_size_MHz": 4.95, "highest_NQR_line_MHz": 1.48}}}, "structure": {"cell": {"a": 9.77, "c": 11.289}, "sites": [["Sr", "18e", 0.3694, 0, 0.25], ["Ho", "6a", 0, 0, 0.25], ["Rh", "6b", 0, 0, 0], ["O", "36f", 0.022, 0.1782, 0.387]], "relaxed_in": "r²SCAN", "starting_structure": "a calculated one from the Materials Project"}, "ground_state": {"method": "r²SCAN", "program": "our DFT code", "energy_above_hull_meV_per_atom": 0, "magnetic_order_without_4f_moments": "none"}, "notes_on_the_results": {"notes": ["In 10²¹ V/m², Vzz comes out as −33.8 (asymmetry 0.00) at Ho. That isn't given as a value, since the 4f electrons are frozen as a round shell, which leaves out their own gradient.", "By Löwdin's projections, O's p orbital along the axis of Vzz holds 1.52 electrons, and the two across it 1.72 each on average. These counts move charge from anions to cations, so they compare only between sites with like neighbours, and to about 0.03 electron. In our tests an imbalance of under 0.2 electron followed the gradient poorly."]}, "run_times": {"this_property": ["Our DFT code, r²SCAN single point with electric field gradients (22 atoms, 128 k-points): 20 s on 4 vCPUs (AMD EPYC).", "Our DFT code, r²SCAN single point (22 atoms, 128 k-points): 25 s on 4 vCPUs (AMD EPYC).", "Together these used 3.0 vCPU-minutes."]}}